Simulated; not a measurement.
{"formula": "CrMnRuSi", "space_group": "F-43m", "property": "relaxed structure and formation energy", "method": {"name": "r²SCAN", "program": "dft", "known_error": "On magnetic metals in our tests, it missed measured formation enthalpies by 0.08 eV per atom and volumes by 2% on average. Its competing phases and elements may have used any of our builds. Put on one zero, their energies agreed within 0.13 meV per atom in nine of ten, but about one magnetic run in fifty ended in another state."}, "notes": ["A learned potential took the relaxation's first steps, and DFT finished it. No distortion of lower symmetry was looked for, except any that an order of spins or orbitals brings, so the crystal may be unstable against one.", "The hull is built from a list of measured and predicted phases of these elements, in the same method. Most of those were relaxed by a learned potential and then loosely by DFT, which in a few left the potential's cell as it was.", "In our tests the cohesive energies of 22 transition metals missed by 0.4 eV per atom on average, and a compound carries its elements' errors in proportion.", "The states at the Fermi level are averaged over about 0.1 eV.", "Our list of phases has no other structure of this formula, so none was compared.", "r²SCAN puts the magnetic metals Cr, Fe and Co too low in energy beside many of their compounds, so one that has been made can seem unstable, most of all where that element is among its competing phases. In our tests, the formation energies of CoSb, Co₂P, Zr₂Co, HfCo₂, FeGe, FeSi and Cr₃Si lay about 0.1 to 0.2 eV per atom above measured ones, but those of Pt's alloys with Cr or Fe (CrPt₃, FePt, FePt₃ and Fe₃Pt) lay about as far below.", "r²SCAN can give a metal moments that are too large, or that the real one lacks, and can choose the wrong order."], "values": {"formation_energy_eV_per_atom": -0.415, "energy_above_hull_meV_per_atom": 0, "cohesive_energy_eV_per_atom": 4.83, "band_gap_eV": 0.0, "states_at_fermi_level_per_eV_per_atom": 0.53, "unenhanced_sommerfeld_coefficient_mJ_per_K2_per_mol_of_atoms": 1.24, "density_g_per_cm3": 7.66, "volume_Å3_per_atom": 12.79, "magnetic_order": "ferrimagnetic", "kind_of_order_is_decided_in_this_method": true, "net_moment_μB_per_formula_unit": 1.01, "dimensions_of_bonding": 3, "is_polar": false, "nearest_neighbours_Å": {"Cr–Mn": 2.55, "Cr–Si": 2.55, "Mn–Ru": 2.55}, "neighbours": {"Cr": "4 Mn at 2.55 Å, 4 Si at 2.55 Å and 6 Ru at 2.95 Å", "Mn": "4 Ru at 2.55 Å, 4 Cr at 2.55 Å and 6 Si at 2.95 Å", "Ru": "4 Mn at 2.55 Å, 4 Si at 2.55 Å and 6 Cr at 2.95 Å", "Si": "4 Cr at 2.55 Å, 4 Ru at 2.55 Å and 6 Mn at 2.95 Å"}, "lowest_mixture_of_other_formulas": [{"formula": "MnRuSi", "space_group": "Pnma", "share_of_atoms": 0.75, "formation_energy_eV_per_atom": -0.531, "structure_is_from": "our own calculations"}, {"formula": "Cr", "share_of_atoms": 0.25}], "energy_above_that_mixture_meV_per_atom": -16}, "structure": {"cell": {"a": 5.893}, "sites": [["Cr", "4a", 0, 0, 0], ["Mn", "4c", 0.25, 0.25, 0.25], ["Ru", "4b", 0.5, 0.5, 0.5], ["Si", "4d", 0.75, 0.75, 0.75]], "relaxed_in": "r²SCAN", "before_relaxation": {"source": "a calculated one from the Open Quantum Materials Database", "space_group": "F-43m", "cell": {"a": 5.861}, "sites": [["Cr", "4a", 0, 0, 0], ["Mn", "4c", 0.25, 0.25, 0.25], ["Ru", "4b", 0.5, 0.5, 0.5], ["Si", "4d", 0.75, 0.75, 0.75]]}}, "notes_on_the_results": {"notes": ["The formation energy is relative to antiferromagnetic bcc Cr, antiferromagnetic δ-Mn (lower in r²SCAN than its usual form), hcp Ru and diamond Si."]}, "run_times": {"relaxation_and_ground_state": ["The learned potential PET-OMat, first guess at the structure, which DFT may not use (4 atoms): 12 s on 4 vCPUs (AMD EPYC).", "r²SCAN single point, 9 runs (spin-polarised): from 6 s (4 atoms, 6×6×6 k-mesh) to 27 s (16 atoms, 6×6×6 k-mesh, light settings) on 4 vCPUs (AMD EPYC), summing to 2.0 min.", "r²SCAN relaxation, 2 runs (4 atoms, 9×9×9 k-mesh, spin-polarised): 9 s (6 steps) and 13 s (5 steps) on 4 vCPUs (AMD EPYC).", "r²SCAN relaxation, 3 runs (spin-polarised): from 9 s (4 atoms, 16×16×16 k-mesh, 4 steps) to 10 s (8 atoms, 392 k-points, 7 steps) on 16 vCPUs (AMD EPYC), summing to 29 s.", "r²SCAN single point with band energies, 2 runs (4 atoms, 16×16×16 k-mesh, spin-polarised): 14 s (bands at 8 k-points) and 19 s (bands at 145 k-points) on 4 vCPUs (AMD EPYC).", "Together these used 20 vCPU-minutes."]}}